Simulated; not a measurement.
{"formula": "Bi2O2(SO3)", "space_group": "P1", "property": "large polarons", "method": {"name": "r²SCAN, by Fröhlich's model and Feynman's solution of it, from the band masses, the Born charges and the vibrations at Γ", "program": "dft", "known_error": "In our tests on six simple semiconductors and halides, the electrons' coupling lay within 20% of the value that follows from measurements in five (listed by Devreese, arXiv:cond-mat/0004497) and was half of it in CuCl (whose measured phonon we took from memory), and holes, edges of d or f bands and compounds of Pb, Bi or Po weren't tested."}, "notes": ["Spin–orbit coupling is left out. Where an edge is made of the levels of Bi, other than s levels, it can change that carrier's mass severalfold, and the other values change with the mass.", "Masses are in electron masses, at the polar phonons' energy from each band edge, and α is the Fröhlich coupling. The model leaves out short-range forces, which can trap a carrier whatever its α.", "Here k is in the reciprocal vectors of the cell that is given.", "The remaining notes are on the crystal's structure and ground state.", "With spin–orbit coupling a gap in r²SCAN is usually too narrow, so it needn't be nearer the real one than the gap without."], "values": {"electron_frohlich_coupling": 3.48, "electron_polaron_binding_meV": 165, "electron_polaron_mass_m_e": null, "hole_frohlich_coupling": 3.13, "hole_polaron_binding_meV": 152, "hole_polaron_mass_m_e": 2.2, "mean_longitudinal_polar_phonon_meV": 46}, "structure": {"cell": {"a": 4.154, "b": 4.244, "c": 6.966, "alpha": 105.49, "beta": 99.94, "gamma": 91.96}, "sites": [["Bi", "1a", 0, 0, 0], ["Bi", "1a", 0.4468, 0.3031, 0.6461], ["S", "1a", 0.7728, 0.5713, 0.3531], ["O", "1a", 0.1379, 0.5208, 0.3791], ["O", "1a", 0.5254, 0.8237, 0.8094], ["O", "1a", 0.644, 0.3762, 0.128], ["O", "1a", 0.7464, 0.9236, 0.355], ["O", "1a", 1.0029, 0.3303, 0.8113]], "relaxed_in": "r²SCAN", "starting_structure": "a calculated one from the Alexandria database"}, "ground_state": {"method": "r²SCAN", "program": "dft", "energy_above_hull_meV_per_atom": 102, "magnetic_order": "none"}, "notes_on_the_results": {"notes": ["ε∞ is 5.10 and ε₀ is 33.9, and 1/ε∞ − 1/ε₀, as a mean over directions, is 0.165. The longitudinal polar modes that screen most lie between 18 and 116 meV. One mean stands for them only roughly.", "Electrons, at Γ: the conductivity mass is 0.81, and α uses ⟨√m⟩² = 1.3. Summed over the polar modes, α is 3.48, and with a mean phonon of 45 meV the length √(ħ/2mω) is 7.9 Å. The polaron is bound by 165 meV, and its mass is 2.6. With the band's anisotropy, the coupling adds to the polaron's mass, to first order, as α = 4.87 would in a round band. By direction and band, the masses run from about 0.43 to 12 or more, so one mass stands for them only roughly. The band is no ellipsoid, and by a rough estimate its warping could change the polaron's mass by over a fifth. So the polaron's mass counts as no value.", "Holes, at the zone-boundary point k = (0.5, 0.5, −0.5): the conductivity mass is 1.0, and α uses ⟨√m⟩² = 1.1. Summed over the polar modes, α is 3.13, and with a mean phonon of 46 meV the length √(ħ/2mω) is 8.6 Å. The polaron is bound by 152 meV, and its mass is 2.2. With the band's anisotropy, the coupling adds to the polaron's mass, to first order, as α = 3.66 would in a round band. By direction and band, the masses run from about 0.51 to 2.7 or more, so one mass stands for them only roughly.", "Each band within 0.12 eV of an edge is calculated out to 0.4 Å⁻¹ from it, and interpolated smoothly between the calculated directions. The conductivity mass is from the carriers' mean squared speed in those bands, by Boltzmann's weights. Their kT is set to two fifths of the phonons' energy, so that a parabolic band's current would be carried at that energy.", "For the coupling and the range of masses, a band is taken as a parabola in each direction, which understates α and the polaron's mass where it flattens further out. Where it doesn't reach the phonons' energy, the parabola is fitted where it comes nearest to that, and is rough. In the coupling, a split-off band counts by its Boltzmann factor at 300 K, or is left out if it's over 0.04 eV away and flat in some direction. A polaron's mass is the conductivity mass times the factor that Feynman's whole solution gives for the ellipsoid that best fits its band.", "The remaining notes are on the crystal's structure and ground state.", "Without spin–orbit coupling, a wide gap in r²SCAN of an oxide of Bi is typically within about 10% of the measured edge of absorption."]}, "run_times": {"this_property": ["r²SCAN DFPT Γ-point phonons, permittivity and Born charges with their ground state (8 atoms, 90 k-points, further k-points of its own for the field's response): 36 s on 16 vCPUs (AMD EPYC).", "r²SCAN DFPT Γ-point phonons with their ground state (8 atoms, 336 k-points): 54 s on 16 vCPUs (AMD EPYC).", "r²SCAN single point with band energies, 2 runs (8 atoms, 90 k-points, bands at 189 k-points): 16 to 25 s each on 4 vCPUs (AMD EPYC).", "Together these used 27 vCPU-minutes."]}}